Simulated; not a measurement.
{"formula": "Ni2AuAl", "space_group": "Pmmn", "property": "orbital make-up of the electronic states", "method": {"name": "r²SCAN, with Löwdin's projections of the states", "program": "our DFT code", "known_error": "In our tests on 61 crystals, our DFT code and VASP agreed within 0.05 eV on a centre and 1 point on a share nine times in ten, but another choice of orbitals often changes a share by 10 to 60% of itself, and typically moves a centre by 0.1 eV, or by 0.3 for an early metal's d and 0.7 for a metal's p."}, "notes": ["Our DFT code projects the states on free atoms' orbitals, made orthogonal by Löwdin's method, and our own script averages over energy, so counts and shares are approximate.", "A shell's centre is the mean energy of the middle 80% of its filled states, over all its element's atoms, and its marks are the means around their 10% and 90% points. Its count includes its share of the bonds, so a formally empty shell has one too.", "Energies are from the Fermi level, and states are counted down to −12 eV, or −17 for Al 3p. A shell may have gaps between its marks, so its centre is a mean and needn't be a level. Weight in a distant band can pull a mark far out, and the centre too.", "Densities of states are of both spins, and are converged to about 5%, except beside narrow peaks and in dips. Those at the Fermi level are averaged over about 0.1 eV, so beside a steep edge they take in its tail.", "The rest of the states lies in shells that aren't named, such as most elements' outer s, or in no orbital, as between the atoms. Most metals' empty p shells aren't projected on, so their neighbours' counts and shares take in part of that weight.", "These states are calculated without spin–orbit coupling, which would split Au 5d."], "structure": {"origin_choice": 2, "cell": {"a": 4.233, "b": 5.354, "c": 4.519}, "sites": [["Ni", "4e", 0.25, 0.5025, 0.1682], ["Au", "2a", 0.25, 0.25, 0.6731], ["Al", "2b", 0.25, 0.75, 0.697]], "relaxed_in": "r²SCAN", "starting_structure": "a calculated one from the Alexandria database"}, "values": {"filled_shells": {"Ni 3d": {"electrons_per_atom": 8.9, "centre_eV": -1.59, "lower_mark_eV": -3.5, "upper_mark_eV": -0.6}, "Au 5d": {"electrons_per_atom": 9.6, "centre_eV": -5.61, "lower_mark_eV": -6.8, "upper_mark_eV": -2.7}, "Al 3p": {"electrons_per_atom": 2.5, "centre_eV": -4.26, "lower_mark_eV": -7.8, "upper_mark_eV": -1.2}}, "states_at_the_fermi_level_per_eV_per_atom": 0.41, "mean_states_per_eV_per_atom_in_ranges_from_the_fermi_level": {"−1.5 to 0 eV": 1.64, "−0.3 to 0 eV": 0.51, "0 to 0.3 eV": 0.41, "0 to 1.5 eV": 0.37}, "shares_at_the_fermi_level_percent": {"Ni 3d": 64, "Al 3p": 15, "Au 5d": 6, "the rest": 14}, "states_at_the_fermi_level_per_eV_per_atom_of_its_element": {"Ni 3d": 0.53, "Au 5d": 0.11, "Al 3p": 0.25}}, "ground_state": {"method": "r²SCAN", "program": "our DFT code", "energy_above_hull_meV_per_atom": 72, "magnetic_order": "none"}, "notes_on_the_results": {"notes": ["Within 1.5 eV of the Fermi level the density of states, per eV and atom and averaged over about 0.1 eV, is highest (2.60) at −0.80 eV. It stays above half of that from −2.38 to −0.48 eV, which reaches beyond those 1.5 eV. Within 1.5 eV of the Fermi level it is lowest (0.31) at the upper end of that range."]}, "run_times": {"this_property": ["Our DFT code, r²SCAN single point with density of states (8 atoms, 504 k-points, 2,880-point k-mesh for the density of states): 51 s on 16 vCPUs (Intel Xeon)."]}}